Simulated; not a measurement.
{"formula": "Mn2Pt5Ga", "space_group": "Pbam", "property": "altermagnetism and spin splitting", "method": {"name": "r²SCAN", "program": "dft", "known_error": "Its classing of a given order agreed with a second analysis for all 137 antiferromagnets in our tests, so it is as sure as the calculated order and structure."}, "notes": ["The values leave out spin–orbit coupling.", "The remaining notes are on the crystal's structure and ground state.", "r²SCAN can give a metal moments that are too large, or that the real one lacks, and can choose the wrong order."], "values": {"is_altermagnet": false, "largest_spin_moment_within_a_sphere_μB": 4.09, "best_other_order_less_best_altermagnet_meV_per_magnetic_atom": -21}, "structure": {"cell": {"a": 5.485, "b": 10.822, "c": 4.004}, "sites": [["Mn", "4g", 0.2001, 0.1368, 0], ["Pt", "2b", 0, 0, 0.5], ["Pt", "4g", 0.2072, 0.3895, 0], ["Pt", "4h", 0.0482, 0.7424, 0.5], ["Ga", "2d", 0, 0.5, 0.5]], "relaxed_in": "r²SCAN", "starting_structure": "a calculated one from the Alexandria database"}, "ground_state": {"method": "r²SCAN", "program": "dft", "energy_above_hull_meV_per_atom": 0, "magnetic_order": "antiferromagnetic"}, "notes_on_the_results": {"notes": ["In the calculated order, spins are parallel out to 3.68 Å, and opposed in all of the Mn–Mn pairs at 4.00 Å and in none at 4.43 Å. The real crystal's pattern can be another.", "It isn't an altermagnet, since a translation takes one spin's atoms to the other's, which makes the two spins' bands the same at every k-point. Of the orders that were searched, the best altermagnet lies 21 meV per Mn higher. That compares the best order of each sort on the structure and k-points of the search's rougher runs, and so leaves out what each gains by relaxing."]}}